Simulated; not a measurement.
{"formula": "TlHg3Cl7", "space_group": "C2/m", "property": "Bader charges", "method": {"name": "r²SCAN+rVV10, with Bader's analysis of the density", "program": "our DFT code", "known_error": "In our tests on over 100 crystals, our DFT code's and VASP's mean charges of an element differed by 0.01 e in the median, and by about 0.3 e at most, in perchlorates, where our DFT code's match a calculation with all the electrons."}, "notes": ["Sites are numbered by element in the order of the structure's list, and are given only where an element's atoms differ by 0.05 e or more.", "A Bader charge is not an oxidation state: in a salt it's usually smaller, and in an alloy it also counts how the atoms share the space.", "Our own script averages the atoms' charges, and gives any maximum of the density on a bond between two like atoms of a non-metal or metalloid to those atoms.", "The values leave out spin–orbit coupling.", "The remaining notes are on the crystal's structure and ground state.", "Without spin–orbit coupling, the gap in r²SCAN+rVV10 of a halide of Tl or Pb is typically about 10% too narrow."], "values": {"mean_charges_e": {"Tl": 0.78, "Hg": 0.91, "Cl": -0.5}, "charges_of_unlike_sites_e": {"Cl1": -0.64, "Cl2": -0.47, "Cl3": -0.48}, "mean_basin_volumes_Å3": {"Tl": 32.0, "Hg": 21.8, "Cl": 27.9}}, "structure": {"cell": {"a": 8.617, "b": 10.854, "c": 6.304, "beta": 97.46}, "sites": [["Tl", "2a", 0, 0, 0], ["Hg", "2b", 0, 0.5, 0], ["Hg", "4h", 0, 0.2612, 0.5], ["Cl", "2c", 0, 0, 0.5], ["Cl", "4i", 0.3451, 0, 0.2788], ["Cl", "8j", 0.1608, 0.2808, 0.2232]], "relaxed_in": "r²SCAN+rVV10", "starting_structure": "a calculated one from the Alexandria database"}, "ground_state": {"method": "r²SCAN+rVV10", "program": "our DFT code", "energy_above_hull_meV_per_atom": 22, "magnetic_order": "none"}, "run_times": {"this_property": ["Our DFT code, r²SCAN+rVV10 single point with Bader charges (11 atoms, 144 k-points): 13 s on 16 vCPUs (Intel Xeon)."]}}